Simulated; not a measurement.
{"formula": "Ba4Mn3ThO12", "space_group": "R-3m", "property": "Bader charges", "method": {"name": "r²SCAN+U (U = 1.7 eV on Mn), with Bader's analysis of the density", "program": "our DFT code", "known_error": "In our tests on over 100 crystals, our DFT code's and VASP's mean charges of an element differed by 0.01 e in the median, and by about 0.3 e at most, in perchlorates, where our DFT code's match a calculation with all the electrons."}, "notes": ["Sites are numbered by element in the order of the structure's list, and are given only where an element's atoms differ by 0.05 e or more.", "A Bader charge is not an oxidation state: in a salt it's usually smaller, and in an alloy it also counts how the atoms share the space.", "Our own script averages the atoms' charges, and gives any maximum of the density on a bond between two like atoms of a non-metal or metalloid to those atoms.", "The values leave out spin–orbit coupling.", "The remaining notes are on the crystal's structure and ground state.", "In our tests on oxides, the gap in r²SCAN with a U missed measured ones by 0.5 eV on average, and was about as often too wide as too narrow.", "r²SCAN+U can choose the wrong magnetic order, or give one to a crystal that really has none."], "values": {"mean_charges_e": {"Ba": 1.61, "Mn": 1.96, "Th": 2.68, "O": -1.25}, "charges_of_unlike_sites_e": {"O1": -1.22, "O2": -1.28}, "mean_basin_volumes_Å3": {"Ba": 22.9, "Mn": 6.6, "Th": 16.9, "O": 13.2}}, "structure": {"cell": {"a": 5.834, "c": 29.235}, "sites": [["Ba", "6c", 0, 0, 0.2228], ["Ba", "6c", 0, 0, 0.3681], ["Mn", "3a", 0, 0, 0], ["Mn", "6c", 0, 0, 0.0857], ["Th", "3b", 0, 0, 0.5], ["O", "18h", 0.1462, 0.8538, 0.9589], ["O", "18h", 0.155, 0.845, 0.1199]], "relaxed_in": "r²SCAN+U (U = 1.7 eV on Mn)", "starting_structure": "a guess, made by putting other elements into another crystal's structure, and relaxing or resizing it with learned potentials"}, "ground_state": {"method": "r²SCAN+U", "program": "our DFT code", "energy_above_hull_meV_per_atom": 10, "magnetic_order": "antiferromagnetic"}, "run_times": {"this_property": ["Our DFT code, r²SCAN+U single point with Bader charges (40 atoms, 80 k-points, spin-polarised): 2.4 min on 16 vCPUs (Intel Xeon)."]}}